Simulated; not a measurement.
{"formula": "Al2O3", "space_group": "C2/m", "property": "core-level shift in X-ray photoemission", "of": {"line": "Al 2p", "reference": "aluminium, in space group 225"}, "method": {"name": "r²SCAN without spin–orbit coupling, with a core electron taken out of one atom in a supercell of 60 atoms, and the valence electrons relaxed (ΔSCF). Our own script subtracts the reference crystal's result", "program": "VASP 6.6.1, with our DFT code and pydefect 0.10.1 for a charged supercell's images", "known_error": "In our tests on 16 lines of oxides with a gap, 11 shifts were 0.4 to 1.5 eV above the measured ones, by 1.1 on average, and the others, which were Ti's and those of the narrow-gap Bi₂O₂Se, were up to 0.8 below them."}, "notes": ["The hole leaves the supercell charged. The screening part includes a correction of +0.84 eV for its periodic images, with the electrons' permittivity of 3.0 that our DFT code gives in r²SCAN.", "Where Al is bonded to oxygen or fluorine, as here, its line is less sure than usual. In our tests on oxides, a second code's shifts differed from VASP's by 0.3 to 0.5 eV.", "Counted from the valence band's top, as the known error's measurements of such crystals are too, a shift tells as much of that top as of the atom's charge. Counted from the Fermi level, as most spectra are, the line would lie higher by up to that top's real distance from the conduction band. The top is r²SCAN's, whose error differs between kinds of state, so a small shift between two crystals with unlike tops may be the functional's.", "The sites of Al are numbered as the structure lists them, and a value without a site is the mean over its atoms.", "A positive shift is a higher binding energy than the reference's. The initial-state part is from the level's depth in the ground state, and the screening part is positive where the hole is screened less well than in the reference. Satellites, vibrations and surfaces are left out.", "The level's depth is from the crystal's own cell, and the screening part from two runs of the supercell with the same settings, with the hole and without. There the hole's atom is a species of its own, and the others may have softer PAW files.", "The reference was calculated at its measured structure.", "The remaining notes are on the crystal's structure and ground state.", "A real form can lie above another if it is made at high pressure or temperature. DFT can also misrank two forms, as r²SCAN puts rutile above anatase, and hcp Co above bcc.", "The gap in r²SCAN is typically 20 to 30% too narrow, by our tests."], "values": {"binding_energy_from_the_valence_band_top_eV": 72.25, "binding_energy_shift_eV": -0.45, "initial_state_part_eV": -3.06, "screening_part_eV": 2.61, "binding_energy_from_the_valence_band_top_by_site_eV": {"Al1": 72.04, "Al2": 72.46}, "binding_energy_shift_by_site_eV": {"Al1": -0.66, "Al2": -0.24}, "initial_state_part_by_site_eV": {"Al1": -3.33, "Al2": -2.79}, "screening_part_by_site_eV": {"Al1": 2.67, "Al2": 2.55}, "counted_from": "the valence band's top", "reference_counted_from": "the Fermi level"}, "structure": {"cell": {"a": 11.809, "b": 2.91, "c": 5.62, "beta": 104.05}, "sites": [["Al", "4i", 0.0904, 0, 0.2957], ["Al", "4i", 0.342, 0, 0.1828], ["O", "4i", 0.1606, 0, 0.6089], ["O", "4i", 0.1735, 0, 0.067], ["O", "4i", 0.4952, 0, 0.7573]], "relaxed_in": "r²SCAN", "starting_structure": "a measured one from the Crystallography Open Database"}, "ground_state": {"method": "r²SCAN", "program": "our DFT code", "energy_above_hull_meV_per_atom": 21, "magnetic_order": "none"}, "notes_on_the_results": {"notes": ["The remaining notes are on the crystal's structure and ground state.", "The crystal lies 21 meV per atom above another structure of this formula, a measured one (COD 2300448) in space group R-3c."]}, "run_times": {"this_property": ["Our DFT code, r²SCAN DFPT permittivity and Born charges with their ground state (10 atoms, 96 k-points, 96-point k-mesh for the density and further k-points of its own for the field's response): 4 s on 16 vCPUs (AMD EPYC).", "pydefect, image-charge correction: 1 s on 4 vCPUs (AMD EPYC).", "Its runs, timed or not, include those on its reference."]}}